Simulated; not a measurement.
{"formula": "AgAsSe2", "space_group": "R-3", "property": "effective masses", "method": {"name": "r²SCAN+rVV10 without spin–orbit coupling or phonons, as the bare bands' conductivity masses, averaged over each edge's carriers at 300 K", "program": "The DFT code and BoltzTraP2 26.3.1", "known_error": "In our tests against HSE06 with spin–orbit coupling, r²SCAN's mean masses were 8% off for the electrons of 12 semiconductors and 13% off for the holes of nine, which were mostly too light."}, "notes": ["A carrier's mass is the harmonic mean over directions.", "The distance to the next band is the least at one k-point, among the states within 0.1 eV of the edge.", "Coordinates of k are in the reciprocal axes of the conventional cell.", "The remaining notes are on the crystal's structure and ground state.", "r²SCAN+rVV10 puts Cu's and Ag's filled d levels too high, so such a compound's gap is typically 0.6 to 1.1 eV too narrow, and can close."], "values": {"electron_mass_mₑ": 0.74, "electron_masses_by_direction_mₑ": {"in the ab plane": 0.81, "along c": 0.62}, "electron_density_of_states_mass_mₑ": 1.2, "effective_density_of_conduction_states_at_300_K_per_cm3": 3.1e+19, "conduction_bottom_at": "near k = (0.97, −0.03, 0.07)", "distance_to_the_next_conduction_band_eV": 0.36, "hole_mass_mₑ": 1.4, "hole_masses_by_direction_mₑ": {"in the ab plane": 1.5, "along c": 1.4}, "hole_density_of_states_mass_mₑ": 5.0, "effective_density_of_valence_states_at_300_K_per_cm3": 2.8e+20, "valence_top_at": "near k = (0.13, 0.81, 0.2)", "distance_to_the_next_valence_band_eV": 0.0}, "structure": {"cell": {"a": 14.504, "c": 9.435}, "sites": [["Ag", "18f", -0.0002, 0.4159, 0.3249], ["As", "18f", 0.0458, 0.1638, 0.3093], ["Se", "18f", 0.0199, 0.4394, 0.829], ["Se", "18f", 0.0441, 0.1625, 0.8199]], "relaxed_in": "r²SCAN+rVV10", "starting_structure": "a calculated one from the Alexandria database"}, "ground_state": {"method": "r²SCAN+rVV10", "program": "dft", "energy_above_hull_meV_per_atom": 0, "magnetic_order": "none"}, "notes_on_the_results": {"notes": ["The valence band comes within 0.02 eV of its top at a point near k = (0.8, −0.47, 0.07) too."]}, "run_times": {"this_property": ["r²SCAN+rVV10 single point with band energies, 7 runs (24 atoms, 3×3×3 k-mesh): from 6 s (bands at 2 k-points) to 3.3 min (bands at 320 k-points) on 16 vCPUs (Intel Xeon), summing to 12 min.", "BoltzTraP2, band interpolation and Boltzmann transport (24 atoms, 7 bands, 705 irreducible k-points): 24 s on 4 vCPUs (Intel Xeon).", "Together these used 3.3 vCPU-hours."]}}